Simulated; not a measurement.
{"formula": "Ta2IrAu", "space_group": "P4/mmm", "property": "relaxed structure and formation energy", "method": {"name": "r²SCAN", "program": "our DFT code", "known_error": "On alloys and other crystals with few anions or none in our tests, it missed measured formation enthalpies by 0.05 eV per atom and volumes by 1.5% on average. Its competing phases and elements may have used any of our builds. Put on one zero, their energies agreed within 0.13 meV per atom in nine of ten, but about one magnetic run in fifty ended in another state."}, "notes": ["A learned potential took the relaxation's first steps, and DFT finished it. No distortion of lower symmetry was looked for, except any that an order of spins or orbitals brings, so the crystal may be unstable against one.", "The values with spin–orbit coupling rest on a further run, with no atom moved. All the others leave it out. In our tests on six compounds, our DFT code and VASP differed by 0.01 eV per atom on average in the coupling's effect on the formation energy.", "The hull is built from a list of measured and predicted phases of these elements, in the same method. Most of those were relaxed by a learned potential and then loosely by DFT, which in a few left the potential's cell as it was.", "In our tests the cohesive energies of 22 transition metals missed by 0.4 eV per atom on average, and a compound carries its elements' errors in proportion.", "The states at the Fermi level are averaged over about 0.1 eV.", "The formation energy is relative to bcc Ta, fcc Ir and fcc Au.", "Our list of phases has no other structure of this formula, so none was compared."], "values": {"formation_energy_eV_per_atom": -0.365, "energy_above_hull_meV_per_atom": 69, "cohesive_energy_eV_per_atom": 6.98, "band_gap_eV": 0.0, "states_at_fermi_level_per_eV_per_atom": 0.71, "unenhanced_sommerfeld_coefficient_mJ_per_K2_per_mol_of_atoms": 1.67, "density_g_per_cm3": 18.84, "volume_Å3_per_atom": 16.55, "magnetic_order": "none", "formation_energy_with_spin_orbit_eV_per_atom": -0.387, "band_gap_with_spin_orbit_eV": 0.0, "states_at_fermi_level_with_spin_orbit_per_eV_per_atom": 0.72, "dimensions_of_bonding": 3, "is_polar": false, "nearest_neighbours_Å": {"Ta–Ir": 2.78, "Au–Au": 2.85}, "neighbours": {"Ta": "4 Ir at 2.78 Å, 4 Ta at 2.85 Å and 4 Au at 2.96 Å [cuboctahedron]", "Ir": "8 Ta at 2.78 Å and 4 Ir at 2.85 Å [cuboctahedron]", "Au": "4 Au at 2.85 Å and 8 Ta at 2.96 Å [cuboctahedron]"}, "lowest_mixture_of_other_formulas": [{"formula": "Ta3Ir", "space_group": "Pm-3n", "share_of_atoms": 0.5, "formation_energy_eV_per_atom": -0.542, "structure_is_by_analogy": true}, {"formula": "TaIr", "space_group": "Cmcm", "share_of_atoms": 0.25, "formation_energy_eV_per_atom": -0.652, "structure_is_by_analogy": true}, {"formula": "Au", "share_of_atoms": 0.25}], "energy_above_that_mixture_meV_per_atom": 69}, "structure": {"cell": {"a": 2.849, "c": 8.156}, "sites": [["Ta", "2g", 0, 0, 0.2347], ["Ir", "1c", 0.5, 0.5, 0], ["Au", "1d", 0.5, 0.5, 0.5]], "relaxed_in": "r²SCAN", "before_relaxation": {"source": "a calculated one from the Alexandria database", "space_group": "P4/mmm", "cell": {"a": 2.873, "c": 8.175}, "sites": [["Ta", "2g", 0, 0, 0.2357], ["Ir", "1c", 0.5, 0.5, 0], ["Au", "1d", 0.5, 0.5, 0.5]]}}, "notes_on_the_results": {"notes": ["The TaIr in the mixture lies 11 meV per atom below a measured form, which is in space group Pmma (COD 1523600).", "No lower state came from starting with parallel or opposed spins."]}, "run_times": {"relaxation_and_ground_state": ["The learned potential PET-MAD, first guess at the structure, which DFT may not use (4 atoms): 11 s on 4 vCPUs (AMD EPYC).", "Our DFT code, r²SCAN single point, 11 runs: from 3 s (4 atoms, 576 k-points, light settings) to 19 s (8 atoms, 216 k-points, spin-polarised, light settings) on 4 vCPUs, summing to 90 s.", "Our DFT code, r²SCAN relaxation (4 atoms, 588 k-points, 6 steps): 12 s on 4 vCPUs (AMD EPYC).", "Our DFT code, r²SCAN relaxation (4 atoms, 3,240 k-points, 6 steps): 12 s on 16 vCPUs (AMD EPYC).", "Our DFT code, r²SCAN single point with band energies (4 atoms, 726 k-points, bands at 288 k-points): 8 s on 4 vCPUs (AMD EPYC).", "Our DFT code, r²SCAN single point with density of states (4 atoms, 2,000 k-points): 25 s on 4 vCPUs (Intel Xeon).", "Our DFT code, r²SCAN+SOC single point with density of states (4 atoms, 2,000 k-points): 20 s on 16 vCPUs (AMD EPYC).", "Together these used 18 vCPU-minutes."]}}